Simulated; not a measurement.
{"formula": "CsSnIBr2", "space_group": "P4/mmm", "property": "band gap", "method": {"name": "HSE06, without phonons or spin–orbit coupling, but for the values that name the coupling", "program": "dft", "known_error": "In our tests on 31 oxides and halides of Zn, Cd, Ga, In, Ge, Sn or Sb, HSE06's gap was nearly always narrower than the measured one, by 0.55 eV on average."}, "notes": ["The change that spin–orbit coupling makes to the gap is from HSE06 made self-consistent with it.", "If this is a halide perovskite, its gap with the coupling is far too narrow: in our tests by 0.5 eV with germanium, and in static cubic cells by 1.1 to 2.1 with tin and 1.5 with lead."], "caution": "Some of these results are doubtful; see the notes after them.", "values": {"band_gap_eV": 0.47, "gap_type": "direct", "valence_top_at": "A", "conduction_bottom_at": "A", "least_direct_gap_eV": 0.47, "band_gap_with_spin_orbit_eV": 0.21, "least_direct_gap_with_spin_orbit_eV": 0.21}, "measured": ["Measured on CsSnIBr2 (alloy, Pm-3m): band gap 1.65 eV (optical absorption onset).", "Measured on CsSnBr2I (alloy, Pm-3m): band gap 1.62 eV (diffuse reflectance).", "Measured on CsSnIBr2 (phase not stated): optical gap 1.65 eV (Tauc plot)."], "structure": {"cell": {"a": 5.778, "c": 6.171}, "sites": [["Cs", "1a", 0, 0, 0], ["Sn", "1d", 0.5, 0.5, 0.5], ["I", "1c", 0.5, 0.5, 0], ["Br", "2e", 0, 0.5, 0.5]], "relaxed_in": "r²SCAN+rVV10", "starting_structure": "a calculated one from the Alexandria database"}, "ground_state": {"method": "r²SCAN+rVV10", "program": "dft", "energy_above_hull_meV_per_atom": 20, "band_gap_eV": 0.25, "band_gap_with_spin_orbit_eV": 0.0, "magnetic_order": "none"}, "notes_on_the_results": {"notes": ["In so narrow a gap the coupling may have inverted the bands, which this calculation doesn't check."]}, "run_times": {"this_property": ["HSE06 single point with band energies, 4 runs (5 atoms): from 11 s (54 k-points, bands at 1 k-point) to 19 s (5×5×5 k-mesh, bands at 5 k-points) on 16 vCPUs (Intel Xeon), summing to 55 s.", "HSE06+SOC single point (5 atoms, 54 k-points): 53 s on 16 vCPUs (Intel Xeon).", "HSE06+SOC single point with band energies, 3 runs (5 atoms, 54 k-points, bands at 3 k-points): 40 s to 1.7 min each on 16 vCPUs, summing to 3.1 min.", "Together these used 78 vCPU-minutes."]}}